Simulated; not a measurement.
{"formula": "Sr6AsP3", "space_group": "P2_1/c", "property": "spin–orbit splittings at the band edges", "method": {"name": "r²SCAN with spin–orbit coupling", "program": "dft", "known_error": "In our tests on 11 semiconductors with no atom heavier than tellurium, r²SCAN's split-off energies were typically 5% under the measured ones (in Carrier and Wei, arXiv:cond-mat/0403409), while its gaps are usually too narrow, and its spin splittings have had only one test against measurement (Sakano et al., arXiv:1205.3005)."}, "notes": ["The bands, and so the gap, were made self-consistent with spin–orbit coupling, with no atom moved.", "The crystal has an inversion, which with time reversal keeps every level twofold, so no band's spins are split.", "The remaining notes are on the crystal's structure and ground state.", "The gap in r²SCAN+rVV10 is typically 20 to 30% too narrow, by our tests."], "values": {"r²SCAN_gap_without_the_coupling_eV": 1.39, "r²SCAN_gap_with_the_coupling_eV": 1.38, "valence_top_at": "Γ", "conduction_bottom_at": "Γ", "valence_spin_splitting_meV": 0, "valence_spin_splitting_coefficient_α_eV_Å": 0, "conduction_spin_splitting_meV": 0, "conduction_spin_splitting_coefficient_α_eV_Å": 0}, "structure": {"cell": {"a": 7.652, "b": 8.015, "c": 13.139, "beta": 123.58}, "sites": [["Sr", "4e", 0.0989, 0.0869, 0.2518], ["Sr", "4e", 0.292, 0.6891, 0.0975], ["Sr", "4e", 0.3856, 0.1765, 0.0541], ["As", "2a", 0, 0, 0], ["P", "2d", 0.5, 0, 0.5], ["P", "4e", 0.2889, 0.0697, 0.7706]], "relaxed_in": "r²SCAN+rVV10", "starting_structure": "a calculated one from the Alexandria database"}, "ground_state": {"method": "r²SCAN+rVV10", "program": "dft", "energy_above_hull_meV_per_atom": 64, "magnetic_order": "none"}, "notes_on_the_results": {"notes": ["Without the coupling, neither edge is a threefold level that lies clear of the other bands, so no split-off energy is given."]}, "run_times": {"this_property": ["r²SCAN single point (20 atoms, 18 k-points): 19 s on 4 vCPUs (AMD EPYC).", "r²SCAN single point (20 atoms, 60 k-points): 12 s on 16 vCPUs (AMD EPYC).", "r²SCAN single point with band energies, 2 runs (20 atoms, 18 k-points): 11 s (bands at 10 k-points) and 23 s (bands at 68 k-points) on 16 vCPUs (AMD EPYC).", "r²SCAN+SOC single point with band energies (20 atoms, 18 k-points, with a search for the band edges over many further k-points): 30 s on 16 vCPUs (AMD EPYC).", "Together these used 22 vCPU-minutes."]}}